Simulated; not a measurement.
{"formula": "ZnInGaO4", "crystal": "ordered InGaZnO4", "space_group": "R3m", "property": "how much a point defect lowers the lattice thermal conductivity", "of": {"defect": "Pt on In's site", "site": "3a (0, 0, 0.2153)", "charge": 1, "unpaired_electrons": 0, "guest's_distance_from_that_site_in_r²SCAN_Å": 0.01, "masses_amu": {"Pt": 195.1, "In": 114.8}, "1e20_per_cm3_as_percent_of_the_atoms": 0.12}, "series": ["Defects on In's site in ordered InGaZnO4, at a charge of +1, as scatterers of heat", "Pt on In's site in ordered InGaZnO4, at each charge, as a scatterer of heat", "Pt on In's site in different crystals, at a charge of +1, as a scatterer of heat"], "method": {"programs": "VASP 6.6.1 for the forces, phono3py 4.13 for three-phonon scattering and the Boltzmann equation, FourPhonon 1.3 for four-phonon scattering, and our own scripts for the sum over the three lowest branches, isotope scattering (by Tamura's formula), relaxations, force constants and T-matrix", "steps": ["The defect's spin and starting structure were taken from a separate search of ours in VASP, among several structures. By that search's energies in r²SCAN, set against HSE06's band edges, this is its stable charge for Fermi levels from 0 to 2.65 eV above the valence-band top, in a gap of 3.03 eV.", "It was relaxed in r²SCAN in supercells of 63 and 175 sites, and from r²SCAN's structure in HSE06 and in PBEsol in 63, each at that method's own lattice constants, in a uniform background charge. Its distances and stretching constants are given for the large supercell in r²SCAN, and for the small one in the other two.", "In each of those, force constants were calculated for the guest and its first neighbours, and for any far-moved or spin-bearing atoms and their neighbours, by moves of ±0.02 Å, with symmetry used for equivalent atoms. In r²SCAN's small supercell that was done for the nearest 14 atoms, out to about the second neighbours, and every method takes the outer ones' part from there. HSE06 and PBEsol take the change from the small supercell to the large one from r²SCAN. Further out, to about 9 Å, the change in the force constants comes from the defect's strain and the pure crystal's third-order constants.", "Each phonon's rate of scattering is the T-matrix's, which holds to all orders for one defect in an endless crystal (after Mingo and others, 2010). It's averaged over the defect's orientations, multiplied by the concentration, and added to the phonon's other rates. A rate that is given for a frequency is a weighted mean over the phonons within about 12% of it, each scaled to it as the fourth power (or within about 20% and as the square, for the pure crystal's). So near a sharp resonance it can be far from the rate at that very frequency. Mass and bonds interfere, so their separate parts don't add up to the whole. A resonance here is a frequency at which one scattering channel's phase shift rises through an odd multiple of π/2, where that channel scatters as strongly as it can. It may be sharp or very broad, and is counted only if the shift goes on by at least 0.1π before it falls back. The shifts are found with the crystal's spectrum smoothed over about 0.2% of its highest frequency, so a resonance that needs a sharper feature of that spectrum, such as a flat band's edge, isn't counted. In 200 tests on coarser grids of frequencies and wavevectors, 96% gave the same result within 3%. In the others the lowest resonance moved by up to 60%, or was found on only one grid.", "The pure crystal was relaxed in each method, at 0 K and with no thermal expansion. HSE06's was relaxed in r²SCAN with the hybrid's change in the forces and stress added, as found in a supercell of 63 atoms.", "Its harmonic force constants come from moving each atom by ±0.02 Å, in r²SCAN in a supercell of 224 atoms. HSE06's and PBEsol's are those, plus the method's own difference from r²SCAN in 63 atoms. Each supercell has one k-point, away from Γ, and a cutoff of 420 eV. The dipoles' long-range part has VASP's Born charges in PBEsol, and the electronic permittivity in r²SCAN from our DFT code. It's multiplied by 1.07 in HSE06 and 0.89 in PBEsol, as fitted to their distant force constants.", "Its third- and fourth-order constants were fitted to the forces in small, randomly shaken supercells, in r²SCAN and in PBEsol. HSE06 has no fit of its own. It takes r²SCAN's, with the third order multiplied by 0.97, the ratio of the two methods' cubic forces in one shaken supercell.", "The conductivity is the lattice's alone, with three-phonon, four-phonon and natural isotope scattering, and is a mean over directions unless one is named. Relaxation times were summed over a mesh of 4,761 wavevectors, except in the three lowest branches, which our own script summed over 6,000 distinct ones that crowd towards Γ. There the three- and four-phonon rates are interpolated, with the three-phonon ones near Γ calculated on meshes two and four times as fine. For longer waves than were calculated, both are taken to fall as the square of the frequency. What the full solution of the Boltzmann equation adds to the relaxation times' result was taken from a mesh of 729 wavevectors, and the tunnelling between branches was added."], "known_error": "This method missed our pass mark against measurements at 300 K. For 11 impurities that give few free carriers, r²SCAN's added thermal resistivity is typically off by a factor of 1.6, either way, where the mark was 1.5. The worst three are off by 2.5 to 3, and the conductivity itself typically by 22%. Of 21 pairs of their samples that differ clearly, 15 are in the right order. A twelfth impurity gave no result. No oxide is in that check. It's much worse for dopants that give free carriers. For five in Si, 3C-SiC and GaN, the measured added resistivity is typically four times r²SCAN's, and can be far more, probably because the carriers' own scattering is left out. So these values aren't those of a crystal with that many free carriers. The change in the force constants is cut off beyond the nearest atoms, in every method alike. Against r²SCAN's own forces for a frozen sound wave, on ten dopants, that put the bonds' part of the scattering off by about 10% in the middle of the acoustic band, and by a typical factor of 1.5 (2.7 at worst) at the lowest frequencies tested, either way. Against published calculations of 12 defects, r²SCAN's added resistivity is within 40% for nine. For three shallow dopants it's about two to four times smaller than theirs, which we haven't explained."}, "results": {"r²SCAN": {"mean_conductivity_at_300_K_without_free_carriers_W_per_m_K": {"pure": 24.6, "1e17 per cm³": 24.6, "1e18 per cm³": 24.6, "1e19 per cm³": 24.4, "1e20 per cm³": 22.6, "1e21 per cm³": 15.7}, "defects_per_cm3_that_lower_it_by": {"a tenth": 1.3e+20, "half": "over 1e21"}, "with_1e20_defects_per_cm3": {"fall_at_300_K_percent": 8.3, "added_thermal_resistivity_at_300_K_m_K_per_kW": 3.7, "conductivity_at_300_K_with_part_of_the_scattering_W_per_m_K": {"the change of mass alone": 22.4, "the change of the bonds alone": 22.7}, "other_conductivities_W_per_m_K": {"across c, at 300 K": {"pure": 27.8, "with_defects": 25.3}, "along c, at 300 K": {"pure": 18.2, "with_defects": 17.1}, "at 200 K": {"pure": 43.5, "with_defects": 37.8}, "at 400 K": {"pure": 17.2, "with_defects": 16.2}, "at 600 K": {"pure": 10.6, "with_defects": 10.2}, "with boundaries that limit free paths to 20 nm, at 300 K": {"pure": 5.76, "with_defects": 5.39}, "with boundaries that limit free paths to 100 nm, at 300 K": {"pure": 10.4, "with_defects": 9.41}, "with boundaries that limit free paths to 1000 nm, at 300 K": {"pure": 17.0, "with_defects": 15.2}}, "below_which_half_of_the_heat_is_carried_by_relaxation_times_at_300_K": {"frequency_THz": {"pure": 1.7}, "free_path_nm": {"pure": 180}}, "mean_scattering_rates_of_phonons_at_300_K_per_ns": {"0.5 THz": {"by_the_defects": 0.016, "by_their_mass_alone": 0.008, "by_their_bonds_alone": 0.0091, "in_the_pure_crystal": 1.8}, "1 THz": {"by_the_defects": 0.24, "by_their_mass_alone": 0.14, "by_their_bonds_alone": 0.14, "in_the_pure_crystal": 8.0}, "1.5 THz": {"by_the_defects": 1.3, "by_their_mass_alone": 0.99, "by_their_bonds_alone": 0.81, "in_the_pure_crystal": 21}, "2 THz": {"by_the_defects": 3.5, "by_their_mass_alone": 10, "by_their_bonds_alone": 3.0, "in_the_pure_crystal": 37}, "3 THz": {"by_the_defects": 41, "by_their_mass_alone": 17, "by_their_bonds_alone": 40, "in_the_pure_crystal": 130}, "4 THz": {"by_the_defects": 28, "by_their_mass_alone": 32, "by_their_bonds_alone": 42, "in_the_pure_crystal": 170}}}, "lowest_resonance": {"frequency_THz": 2.6}, "the_guest's_neighbours": [{"to": "6 O", "distance_Å": 2.05, "stretching_constant_eV_per_Å2": 9.9}], "In's_neighbours_in_the_pure_crystal": [{"to": "6 O", "distance_Å": 2.19, "stretching_constant_eV_per_Å2": 4.3}], "principal_stiffnesses_against_moving_that_atom_alone_eV_per_Å2": {"Pt": [35.2, 43.2, 43.2], "In in the pure crystal": [10.3, 19.5, 19.5]}}, "HSE06": {"mean_conductivity_at_300_K_without_free_carriers_W_per_m_K": {"pure": 25.5, "1e17 per cm³": 25.5, "1e18 per cm³": 25.5, "1e19 per cm³": 25.2, "1e20 per cm³": 23.3, "1e21 per cm³": 16.1}, "defects_per_cm3_that_lower_it_by": {"a tenth": 1.2e+20, "half": "over 1e21"}, "with_1e20_defects_per_cm3": {"fall_at_300_K_percent": 8.6, "added_thermal_resistivity_at_300_K_m_K_per_kW": 3.7, "conductivity_at_300_K_with_part_of_the_scattering_W_per_m_K": {"the change of mass alone": 23.0, "the change of the bonds alone": 23.4}, "other_conductivities_W_per_m_K": {"across c, at 300 K": {"pure": 28.7, "with_defects": 26.0}, "along c, at 300 K": {"pure": 19.1, "with_defects": 17.8}, "at 200 K": {"pure": 44.8, "with_defects": 38.7}, "at 400 K": {"pure": 17.8, "with_defects": 16.6}, "at 600 K": {"pure": 11.0, "with_defects": 10.6}, "with boundaries that limit free paths to 20 nm, at 300 K": {"pure": 5.88, "with_defects": 5.47}, "with boundaries that limit free paths to 100 nm, at 300 K": {"pure": 10.7, "with_defects": 9.6}, "with boundaries that limit free paths to 1000 nm, at 300 K": {"pure": 17.4, "with_defects": 15.6}}, "below_which_half_of_the_heat_is_carried_by_relaxation_times_at_300_K": {"frequency_THz": {"pure": 1.7}, "free_path_nm": {"pure": 180}}, "mean_scattering_rates_of_phonons_at_300_K_per_ns": {"0.5 THz": {"by_the_defects": 0.016, "by_their_mass_alone": 0.0076, "by_their_bonds_alone": 0.0091, "in_the_pure_crystal": 1.7}, "1 THz": {"by_the_defects": 0.23, "by_their_mass_alone": 0.14, "by_their_bonds_alone": 0.14, "in_the_pure_crystal": 8.2}, "1.5 THz": {"by_the_defects": 1.2, "by_their_mass_alone": 0.94, "by_their_bonds_alone": 0.78, "in_the_pure_crystal": 20}, "2 THz": {"by_the_defects": 3.1, "by_their_mass_alone": 7.4, "by_their_bonds_alone": 2.7, "in_the_pure_crystal": 35}, "3 THz": {"by_the_defects": 49, "by_their_mass_alone": 17, "by_their_bonds_alone": 49, "in_the_pure_crystal": 120}, "4 THz": {"by_the_defects": 36, "by_their_mass_alone": 33, "by_their_bonds_alone": 49, "in_the_pure_crystal": 170}}}, "lowest_resonance": {"frequency_THz": 2.6}, "the_guest's_neighbours": [{"to": "6 O", "distance_Å": 2.04, "stretching_constant_eV_per_Å2": 10.2}], "In's_neighbours_in_the_pure_crystal": [{"to": "6 O", "distance_Å": 2.19, "stretching_constant_eV_per_Å2": 4.1}], "principal_stiffnesses_against_moving_that_atom_alone_eV_per_Å2": {"Pt": [38.1, 46.0, 46.0], "In in the pure crystal": [10.3, 19.5, 19.5]}}, "PBEsol": {"mean_conductivity_at_300_K_without_free_carriers_W_per_m_K": {"pure": 23.3, "1e17 per cm³": 23.3, "1e18 per cm³": 23.3, "1e19 per cm³": 23.1, "1e20 per cm³": 21.3, "1e21 per cm³": 14.6}, "defects_per_cm3_that_lower_it_by": {"a tenth": 1.2e+20, "half": "over 1e21"}, "with_1e20_defects_per_cm3": {"fall_at_300_K_percent": 8.7, "added_thermal_resistivity_at_300_K_m_K_per_kW": 4.1, "conductivity_at_300_K_with_part_of_the_scattering_W_per_m_K": {"the change of mass alone": 21.2, "the change of the bonds alone": 21.4}, "other_conductivities_W_per_m_K": {"across c, at 300 K": {"pure": 26.2, "with_defects": 23.8}, "along c, at 300 K": {"pure": 17.5, "with_defects": 16.3}, "at 200 K": {"pure": 41.0, "with_defects": 35.4}, "at 400 K": {"pure": 16.3, "with_defects": 15.3}, "at 600 K": {"pure": 10.2, "with_defects": 9.77}, "with boundaries that limit free paths to 20 nm, at 300 K": {"pure": 5.48, "with_defects": 5.1}, "with boundaries that limit free paths to 100 nm, at 300 K": {"pure": 9.81, "with_defects": 8.85}, "with boundaries that limit free paths to 1000 nm, at 300 K": {"pure": 16.0, "with_defects": 14.3}}, "below_which_half_of_the_heat_is_carried_by_relaxation_times_at_300_K": {"frequency_THz": {"pure": 1.6}, "free_path_nm": {"pure": 190}}, "mean_scattering_rates_of_phonons_at_300_K_per_ns": {"0.5 THz": {"by_the_defects": 0.02, "by_their_mass_alone": 0.0088, "by_their_bonds_alone": 0.012, "in_the_pure_crystal": 1.9}, "1 THz": {"by_the_defects": 0.29, "by_their_mass_alone": 0.16, "by_their_bonds_alone": 0.18, "in_the_pure_crystal": 8.4}, "1.5 THz": {"by_the_defects": 1.4, "by_their_mass_alone": 1.1, "by_their_bonds_alone": 0.99, "in_the_pure_crystal": 22}, "2 THz": {"by_the_defects": 4.9, "by_their_mass_alone": 19, "by_their_bonds_alone": 4.5, "in_the_pure_crystal": 40}, "3 THz": {"by_the_defects": 27, "by_their_mass_alone": 19, "by_their_bonds_alone": 25, "in_the_pure_crystal": 120}, "4 THz": {"by_the_defects": 40, "by_their_mass_alone": 24, "by_their_bonds_alone": 55, "in_the_pure_crystal": 190}}}, "lowest_resonance": {"frequency_THz": 2.4}, "the_guest's_neighbours": [{"to": "6 O", "distance_Å": 2.04, "stretching_constant_eV_per_Å2": 10.1}], "In's_neighbours_in_the_pure_crystal": [{"to": "6 O", "distance_Å": 2.19, "stretching_constant_eV_per_Å2": 4.1}], "principal_stiffnesses_against_moving_that_atom_alone_eV_per_Å2": {"Pt": [35.7, 43.9, 43.9], "In in the pure crystal": [9.7, 18.4, 18.4]}}}, "agreement": "At 300 K, 1e20 of these defects per cm³ lower the mean conductivity by 8.3% in r²SCAN, 8.6% in HSE06 and 8.7% in PBEsol. So the methods agree closely on the added resistivity, whose largest value is 1.10 times the smallest. Beside that of the In that it replaces, the guest's mean stiffness is 147% higher in r²SCAN, 163% higher in HSE06 and 166% higher in PBEsol. In every method the changes of mass and of the bonds scatter about equally. The lowest resonance is at 2.6 THz in r²SCAN, 2.6 THz in HSE06 and 2.4 THz in PBEsol.", "structure": {"host": {"cell_in_Å": {"r²SCAN": {"a": 3.317, "c": 25.809}, "HSE06": {"a": 3.313, "c": 25.837}, "PBEsol": {"a": 3.317, "c": 25.791}}, "sites_in_r²SCAN": [["Zn", "3a", 0.0, 0.0, -0.0004], ["In", "3a", 0.0, 0.0, 0.2153], ["Ga", "3a", 0.0, 0.0, 0.4313], ["O", "3a", 0.0, 0.0, 0.0973], ["O", "3a", 0.0, 0.0, 0.3548], ["O", "3a", 0.0, 0.0, 0.507], ["O", "3a", 0.0, 0.0, 0.9232]], "starting_structure": "a calculated one from the Materials Project"}, "the_guest's_place_in_r²SCAN_as_fractions_of_the_cell": [0.0, 0.0, 0.215], "nearby_atoms_in_r²SCAN_in_Å_from_the_guest_with_x_along_a_and_y_in_the_plane_of_a_and_b": [["Pt", 0.0, 0.0, 0.0], ["O", -1.54, 0.89, 1.02], ["O", 0.0, -1.78, 1.02], ["O", -1.54, -0.89, -1.03], ["O", 1.54, 0.89, 1.02], ["O", 0.0, 1.77, -1.03], ["O", 1.54, -0.89, -1.03], ["O", 0.0, 0.0, -3.11], ["In", 1.66, -2.87, -0.01], ["In", 1.66, 2.87, -0.01], ["In", -1.66, 2.87, -0.01], ["In", 3.32, 0.0, -0.01], ["In", -3.32, 0.0, -0.01], ["In", -1.66, -2.87, -0.01]]}, "notes": {"on all the methods": ["These values are for this defect alone, spread at random, with no clusters or precipitates. The higher concentrations may be far more than the crystal can dissolve.", "A charged defect comes with free carriers or with other defects that balance its charge, and their own scattering is left out, as is any heat that carriers conduct. For a shallow dopant, the free carriers can scatter more than the dopant does.", "The charge's pull on the ions is included only within the supercell. In 16 tests in r²SCAN, carrying it on to 11 Å by Coulomb's law typically raised the added resistivity by about 10% (from −4 to +21%), so it's probably a little low here, unless other charges screen that pull. The rates at the lowest frequencies typically rose by half, and at most nearly threefold, while some others fell. In 56 more tests it moved the lowest resonance by over 10% in about a tenth, and at most by a factor of two.", "In r²SCAN the defect has less symmetry in the small supercell than in the large one. So where HSE06 and PBEsol split neighbours or stiffnesses that are alike in r²SCAN, that's probably their small supercell's doing.", "Spin–orbit coupling is left out.", "In r²SCAN, the added resistivity at 1e20 per cm³ changes by under 0.1% without the finest mesh of wavevectors, by relaxation times, and by 13% if the second neighbours' own force constants come from the strain alone.", "The real material's atoms are disordered, which scatters phonons strongly. This ordered model conducts much better, so a defect lowers its conductivity by a larger share.", "The pure crystal's own force constants and scattering rates were calculated once beforehand, in 1,491 core-hours, which the runs below leave out.", "VASP prints its BRMIX warning once in a charged cell's first, rough run, since that starts from neutral atoms' density. That one is harmless."]}, "run_times": ["r²SCAN relaxation in VASP (63 atoms): 823 s on 16 vCPUs (Intel Xeon).", "r²SCAN force constants in VASP, 2 runs (63 atoms): 799 to 2,624 s each on 16 vCPUs (AMD EPYC, Intel Xeon).", "the change in the force constants, and the supercell's stability, 4 runs: 1 to 3 s each on 4 vCPUs (AMD EPYC, Intel Xeon).", "r²SCAN relaxation in VASP, 2 runs (175 atoms): 683 to 3,492 s each on 32 vCPUs (AMD EPYC, Intel Xeon).", "r²SCAN force constants in VASP, 3 runs (175 atoms): 2,692 to 4,169 s each on 32 vCPUs (AMD EPYC).", "the T-matrix, and the Boltzmann equation in phono3py, 3 runs: 267 to 304 s each on 16 vCPUs (AMD EPYC, Intel Xeon).", "the scattering's phase shifts, for any resonances, 3 runs: 85 to 93 s each on 16 vCPUs (AMD EPYC, Intel Xeon).", "HSE06 relaxation in VASP (63 atoms): 1,181 s on 16 vCPUs (AMD EPYC).", "HSE06 force constants in VASP, 3 runs (63 atoms): 1,810 to 2,398 s each on 16 vCPUs (AMD EPYC, Intel Xeon).", "PBEsol relaxation in VASP (63 atoms): 144 s on 16 vCPUs (Intel Xeon).", "PBEsol force constants in VASP (63 atoms): 1,080 s on 16 vCPUs (AMD EPYC)."]}